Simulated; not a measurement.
{"formula": "VMn2Pd6", "space_group": "Fmmm", "property": "plasma frequency and Fermi velocity", "method": {"name": "r²SCAN", "program": "The DFT code and BoltzTraP2 26.3.1", "known_error": "In our tests on 28 metals, its plasma frequencies missed the measured ones by 13% in the median and were mostly too high, most of all in the magnets Fe and FeSn, at 1.7 and 2.6 times the measured."}, "notes": ["BoltzTraP2 interpolated the bands from 6424 irreducible k-points. The sums over the Fermi surface are at 300 K, without spin–orbit coupling. The plasma frequency is Drude's, unscreened. All electrons are taken to have one mean free path λ, which isn't calculated. Correlations that make electrons heavier are left out.", "These are the figures of the magnetic order that is given, and can change much with that order.", "The remaining notes are on the crystal's structure and ground state.", "r²SCAN can give a metal moments that are too large, or that the real one lacks, and can choose the wrong order."], "caution": "The crystal's structure or ground state is in some doubt; see the notes after the results.", "values": {"plasma_frequency_eV": 3.36, "rms_fermi_velocity_1e5_m_per_s": 4.46, "resistivity_times_mean_free_path_1e-16_ohm_m2": 22.5, "lowest_plasma_frequency_eV": 2.16, "highest_plasma_frequency_eV": 4.06, "resistivity_times_mean_free_path_along_best_axis_1e-16_ohm_m2": 15.8, "resistivity_times_mean_free_path_along_worst_axis_1e-16_ohm_m2": 36.7}, "structure": {"cell": {"a": 3.951, "b": 11.331, "c": 11.819}, "sites": [["V", "4a", 0, 0, 0], ["Mn", "8i", 0, 0, 0.3334], ["Pd", "8h", 0, 0.3404, 0], ["Pd", "16m", 0, 0.1605, 0.1655]], "relaxed_in": "r²SCAN", "starting_structure": "a calculated one from the Alexandria database"}, "ground_state": {"method": "r²SCAN", "program": "dft", "energy_above_hull_meV_per_atom": 27, "magnetic_order": "antiferromagnetic"}, "notes_on_the_results": {"notes": ["The plasma frequency is 4.06 eV along a, 3.57 along c and 2.16 along b, with a root mean square of 3.36. On their own k-mesh, these sums have 0.32 states per eV and atom at the Fermi level.", "The resistivity times λ is 15.8 × 10⁻¹⁶ Ω m² along a, 23.2 along c and 36.7 along b, with a harmonic mean of 22.5.", "The remaining notes are on the crystal's structure and ground state.", "The crystal's relaxation moved far from the starting structure."]}, "run_times": {"this_property": ["r²SCAN single point with band energies, 51 runs (18 atoms, 324 k-points, spin-polarised): from 40 s (bands at 219 k-points) to 3.6 min (bands at 267 k-points) on 16 vCPUs, summing to 1.7 h.", "BoltzTraP2, band interpolation and Boltzmann transport, 5 runs (18 atoms): from 4 s (18 bands, 59 irreducible k-points) to 30 s (20 bands, 2,261 irreducible k-points) on 4 vCPUs (AMD EPYC), summing to 55 s.", "BoltzTraP2, band interpolation and Boltzmann transport (18 atoms, 20 bands, 6,424 irreducible k-points): 2.1 min on 32 vCPUs (Intel Xeon).", "Together these used 28 vCPU-hours."]}}